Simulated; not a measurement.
{"formula": "V3Ni6Ga", "space_group": "P2_1/m", "property": "magnetic ground state among collinear orders", "method": {"name": "r²SCAN", "program": "dft", "known_error": "On metals of V to Ni other than oxides and halides in our tests, it told rightly whether a magnet has a net moment or is an antiferromagnet in 82 of 96, made strong magnets' net moments 14% too large on average, and gave moments to 13 of 22 that have no magnetic order. Its competing phases and elements may have used any of our builds. Put on one zero, their energies agreed within 0.13 meV per atom in nine of ten, but about one magnetic run in fifty ended in another state."}, "notes": ["The moments are spins alone, and a site's is that within a sphere whose radius is about 0.4 of its atom's shortest bond.", "A label such as V1 counts that element's sites, in the structure's order.", "Plain r²SCAN's moments in the antiferromagnetic metals that we tested were about right where the measured ones are large, but 1 to 2 μB too high where those are about 2 μB or less. Plain r²SCAN also gives moments, small or large, to many metals that have no magnetic order."], "caution": "Some of these results are doubtful; see the notes after them.", "structure": {"cell": {"a": 7.997, "b": 3.567, "c": 8.013, "beta": 90.06}, "sites": [["V", "2e", 0.0516, 0.25, 0.401], ["V", "2e", 0.2523, 0.25, 0.0015], ["V", "2e", 0.8493, 0.25, 0.7893], ["Ni", "2e", 0.1478, 0.25, 0.7069], ["Ni", "2e", 0.3584, 0.25, 0.3032], ["Ni", "2e", 0.5514, 0.25, 0.9017], ["Ni", "2e", 0.6565, 0.25, 0.1858], ["Ni", "2e", 0.7424, 0.25, 0.4908], ["Ni", "2e", 0.9517, 0.25, 0.097], ["Ga", "2e", 0.4421, 0.25, 0.618]], "relaxed_in": "r²SCAN", "starting_structure": "a calculated one from the Alexandria database"}, "values": {"magnetic_order": "antiferromagnetic", "kind_of_order_is_decided_in_this_method": true, "net_moment_μB_per_formula_unit": 0.0, "site_moments_μB": {"V1": [0.7, -0.7], "V2": [0.34, -0.34], "V3": [0.48, -0.48], "Ni2": [0.04, -0.04], "Ni3": [0.11, -0.11], "Ni4": [0.1, -0.1], "Ni5": [0.04, -0.04], "Ni6": [0.09, -0.09]}, "list_of_orders": [{"order": "the ground state's order (spins opposed in all of the V1–V3 pairs at 2.47 Å, all of the V1–V1 pairs at 2.53 Å, none of the V2–V3 pairs at 3.65 Å, none of the V2–V2 pairs at 4.35 Å and none of the V3–V3 pairs at 4.52 Å)", "energy_meV_per_magnetic_atom": -5.4}, {"order": "spins opposed in all of the V1–V3 pairs at 2.47 Å, all of the V1–V1 pairs at 2.53 Å, none of the V2–V3 pairs at 3.65 Å, all of the V2–V2 pairs at 4.35 Å and none of the V3–V3 pairs at 4.52 Å", "energy_meV_per_magnetic_atom": -4.1}, {"order": "spins opposed in all of the V1–V3 pairs at 2.47 Å, all of the V1–V1 pairs at 2.53 Å, all of the V2–V3 pairs at 3.65 Å, all of the V2–V2 pairs at 4.35 Å and all of the V3–V3 pairs at 4.52 Å (0.3 to 0.5 μB on V)", "energy_meV_per_magnetic_atom": -3.4}, {"order": "spins opposed in all of the V1–V3 pairs at 2.47 Å, none of the V1–V1 pairs at 2.53 Å and none of the V3–V3 pairs at 4.52 Å (0.3 μB on only 2/3 of the V)", "energy_meV_per_magnetic_atom": 0}]}, "ground_state": {"method": "r²SCAN", "program": "dft", "energy_above_hull_meV_per_atom": 41}, "notes_on_the_results": {"notes": ["By their coarse meshes of k-points, the list's energies can be several meV off.", "Spins are opposed in all of the V1–V3 pairs at 2.48 Å and in all of the V1–V1 pairs at 2.53 Å. DFT often gives a metal weak moments that the real one lacks, so this one's may not be real.", "This is the lowest state found from 27 collinear starts. The list's distances and energies, per magnetic atom, are from rougher runs with fewer k-points, on the structure relaxed from parallel spins. With the two compared states relaxed and with the full k-points, this state lies 6.2 meV per magnetic atom below parallel spins. The list leaves out further states, from −3.0 up. The atoms that count as magnetic here are 2/3 of the V."]}}